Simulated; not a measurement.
{"kind": "the pinning of a ferroelectric domain wall by a point defect", "material": "HfO₂", "phase": "the polar orthorhombic phase (Pca2₁), with its long axis a, its polar and spacer layers of oxygen stacked along b, and its polar axis c. Its non-polar parent is taken as the cubic fluorite", "condition": "on its own relaxed lattice", "wall": "180° wall on (010), with the tetragonal pattern reversed and the polar layers in register, which is locally Pbca", "domains": "B is A under the operation (a,b,−c) about a cation's site of the cubic fluorite. The tetragonal pattern is the oxygen columns' alternating shift along a.", "route": "As the wall moves, the threefold oxygens pass through the cations' plane, into the next tetrahedron along c. A layer that is half switched shears towards the monoclinic phase, and isn't counted as a form of this wall.", "defect": "La in place of Hf, with a charge of −1", "site": "at (0, 0, 0) of the non-polar parent's cell", "method": "Plane-wave PAW DFT at 0 K, with no applied field and no zero-point energy, in our DFT code, whose builds are named with the runs below. The main method is r²SCAN+rVV10, on whose forces the structures were relaxed. The periodic cell has 168 sites and two walls, and is 35 Å long. Its vectors are held at the clean cell's, midway through a step. The defect repeats every 7.3 Å along the wall, one to 53 Å², and every energy is for that area. A uniform background balances its charge, with no correction. Its images make a charged sheet, whose field can attract a wall that is more polarisable than a domain. One wall was put at 4 places, 5.0 Å apart. At each, the defect began on its own site, wherever the switching had carried that, and its diffusion wasn't searched. Deep in a domain the defect lies 11.3 Å or more from either wall. Each time DFT relaxed it, the learned potential PET-MAD then relaxed 11 shaken copies, and DFT tried the lowest other forms that it found, and those from the wall's other places, if any. PET-MAD also relaxed up to 12 starts each time with one nearby oxygen moved by about 1 Å. DFT tried up to three low forms from those, and any like forms from the other places, short of a hop, which lowered none of the structures. A wall's stated distance leaves out any slide or lean of under a fifth of a step. At its lowest place, the host's moves and any empty site count from a clean cell whose wall lies only about there, which can shift them by 0.1 Å or more. A climbing elastic band joins each place to the next. It began on the clean wall's path, and on another too where PET-MAD found a lower one from other orders of the moving rows. The values in r²SCAN, PBEsol, LDA and HSE06 are single points on the main method's structures, stretched to each one's own lattice, which tend to agree better than separate relaxations would. Our DFT code's energies are on a shifted 2×2×1 k-mesh, at a cutoff of 540 eV (510 in HSE06). Its search for lower electronic states was on for each of those points, which were closed shells, without spin.", "numerical_checks": "For 55 cases in AlN, GaN and ZnO, a cell of 1.5 or 2 times the area, with longer columns, changed 54 bindings by 0.012 eV on average (7% of their mean size, and 0.15 eV at most, though some under 0.04 eV rose by half or more), and one by 0.22 eV, or 46% (GaN's N vacancy with a charge of +3, which took another form in the wider cell). But the barrier through the defect, less the clean wall's, fell in 46 of the 47 that have one, on average by about 100% of its mean size, and in nine enough to change its sign. For three defects in PbTiO₃, at 2.25 times the area, those two changes were 27% and 87%. For six at HfO₂'s Pbca wall, at twice the area, they were 7% and 104%, and for a charged vacancy the second changed sign. At another of HfO₂'s (010) walls three bindings fell by 8 to 38%, most for a charged vacancy that had held the wall partway through a step. So barriers, and such bindings, hold only for the cell that is named. Other walls of fluorites, and the niobates, hadn't been compared so. In 16 cases VASP's bindings on the same structures differed by 4% on average. Three times as many shaken copies changed none of 15 defects in AlN, HfO₂ and PbTiO₃ by over 1 meV, but shakes can miss a lower form altogether. Only fluorites can have had such starts, and the method says if they did. ", "series": ["The 180° wall on (010), with the tetragonal pattern reversed and the polar layers in register, which is locally Pbca, moving so that the threefold oxygens pass through the cations' plane, into the next tetrahedron along c, in HfO₂, on its own relaxed lattice, with a defect at (0, 0, 0) of the non-polar parent's cell, in a supercell of 168 sites, changing the defect", "The 180° wall on (010), with the tetragonal pattern reversed and the polar layers in register, which is locally Pbca, moving so that the threefold oxygens pass through the cations' plane, into the next tetrahedron along c, in HfO₂, with La in place of Hf, with a charge of −1, at (0, 0, 0) of the non-polar parent's cell, changing the biaxial strain", "The 180° wall on (010), with the tetragonal pattern reversed and the polar layers in register, which is locally Pbca, moving so that the threefold oxygens pass through the cations' plane, into the next tetrahedron along c, in HfO₂, with La in place of Hf, with a charge of −1, at (0, 0, 0) of the non-polar parent's cell, changing the cell's width", "The 180° wall on (010), with the tetragonal pattern reversed and the polar layers in register, which is locally Pbca, moving so that the threefold oxygens pass through the cations' plane, into the next tetrahedron along c, with La in place of a cation, with a charge of −1, at (0, 0, 0) of the non-polar parent's cell, in a supercell of 168 sites, changing the crystal"], "lab_check": "No measured wall energy, barrier or binding energy was found for HfO₂ or ZrO₂, so these values are unchecked. Of the first twelve 180° walls calculated in Hf₀.₅Zr₀.₅O₂, the main method's lowest is the one that is locally Pbca, which is the one that has been imaged (PMC8814215). That is a weak test, since earlier calculations agree. A preprint's line scans find more La at two of HfO₂'s walls than in the domains (arXiv:2603.15041), and our mark, set beforehand, was that La paired with a vacancy binds by over 0.05 eV at more than half of the walls. It does so at four of the six that were calculated, one of them by only 0.07 eV, and the other two give no binding, since the vacancy hops. That too is weak, as it tests only a sign, and our rule for telling a hop was settled after those runs.", "frame": "The wall lies in the xy plane, with the domain A above it and B below, and a step moves it upwards, so that B grows. From the non-polar parent, A's cations are shifted against its anions towards +x, and B's towards −x, and at a 90° wall both towards +z as well. A row is a line of atoms along x.", "meanings": "The binding energy is how far the lowest of the wall's places lies below the defect deep in the domain that it prefers. It's about zero or negative for a defect that repels the wall. The highest climb is the largest rise from any place to a later one as the wall passes, where steps beyond those calculated are taken to have the clean barrier.", "binding_energy_eV": {"r²SCAN+rVV10": 0.082, "r²SCAN": 0.082, "PBEsol": 0.073, "LDA": 0.072, "HSE06": 0.079}, "energy_deep_in_B_less_that_deep_in_A_eV": {"r²SCAN+rVV10": 0.0, "r²SCAN": -0.001, "PBEsol": -0.001, "LDA": 0.0, "HSE06": -0.001}, "clean_wall's_barrier_eV": {"r²SCAN+rVV10": 0.826, "r²SCAN": 0.856, "PBEsol": 0.806, "LDA": 0.84, "HSE06": 0.93}, "barrier_of_the_step_through_the_defect_upwards_and_downwards_eV": {"r²SCAN+rVV10": [0.903, 0.805], "r²SCAN": [0.952, 0.867], "PBEsol": [0.88, 0.793], "LDA": [0.879, 0.782], "HSE06": [1.017, 0.945]}, "highest_climb_to_pass_the_defect_upwards_and_downwards_eV": {"r²SCAN+rVV10": [1.037, 0.955], "r²SCAN": [1.059, 0.977], "PBEsol": [1.003, 0.931], "LDA": [1.047, 0.974], "HSE06": [1.123, 1.045]}, "agreement": "The methods agree on the sign of the defect's binding energy to the wall, and span 12% of the largest value. The methods include one that is about zero for the barrier of the step through the defect, as the mean of its two directions, less the clean wall's, and span 117% of the largest value. The methods agree on the sign of the highest climb to pass the defect, in the harder direction, less the clean wall's barrier, and span 9% of the largest value.", "as_the_wall_passes": {"states": ["defect deep in A", "wall 8.8 Å below the defect", "top of band 1", "wall 3.8 Å below the defect", "top of band 2", "wall 1.2 Å above the defect", "top of band 3", "wall 6.3 Å above the defect", "defect deep in B"], "energies_eV": {"r²SCAN+rVV10": [0.0, -0.008, 0.709, -0.082, 0.821, 0.016, 0.955, 0.01, 0.0], "r²SCAN": [0.0, -0.009, 0.74, -0.083, 0.869, 0.002, 0.976, 0.01, -0.001], "PBEsol": [0.0, -0.007, 0.703, -0.073, 0.806, 0.014, 0.93, 0.01, -0.001], "LDA": [0.0, -0.006, 0.732, -0.072, 0.807, 0.024, 0.974, 0.01, 0.0], "HSE06": [0.0, -0.01, 0.82, -0.08, 0.937, -0.009, 1.043, 0.01, -0.001]}}, "in_r²SCAN+rVV10": {"clean_wall_energy_mJ_per_m2": -39, "single_domain": {"lattice_Å": {"a": 5.231, "b": 5.018, "c": 5.043}, "change_of_polarisation_as_the_wall_passes_by_Berry_phases_µC_per_cm2": 136.1}, "deep_in_A": {"La in place of Hf": {"distances_to_the_nearest_counter_ions_Å": [2.22, 2.3, 2.38, 2.4, 2.4, 2.44, 2.46, 3.01], "Bader_charge": 2.14}, "furthest_move_of_a_host_atom": "O, by 0.34 Å"}, "deep_in_B": {"La in place of Hf": {"distances_to_the_nearest_counter_ions_Å": [2.22, 2.3, 2.38, 2.4, 2.4, 2.44, 2.46, 3.01], "Bader_charge": 2.14}, "furthest_move_of_a_host_atom": "O, by 0.33 Å"}, "at_the_lowest_of_the_wall's_places": {"La in place of Hf": {"distances_to_the_nearest_counter_ions_Å": [2.23, 2.3, 2.38, 2.4, 2.42, 2.45, 2.47, 3.05], "Bader_charge": 2.14}, "furthest_move_of_a_host_atom": "O, by 0.37 Å"}}, "from_the_last_filled_level_to_the_first_empty_one_on_the_k-mesh_deep_in_A_deep_in_B_and_at_the_lowest_place_eV": {"about": "The charged sheet bends the bands across this cell, which can narrow these by 1 eV or more, and in a squat cell its images can widen them. So they're neither the crystal's gap nor a lone defect's level.", "r²SCAN+rVV10": [4.59, 4.59, 4.62], "HSE06": [5.68, 5.68, 5.72], "with_the_walls_and_no_defect": {"r²SCAN+rVV10": 5.1, "HSE06": 6.25}}, "structure_in_r²SCAN+rVV10": {"about": "The atoms within 3.9 Å of the defect at the lowest of the wall's places, in Å from it.", "atoms": ["La 0.000 0.000 0.000", "O 0.735 -0.704 -1.988", "O -1.349 -1.418 1.217", "O 0.760 2.048 -0.933", "O 1.331 -1.557 1.250", "O -2.158 0.652 -0.876", "O 1.334 1.285 1.603", "O -1.333 1.369 1.558", "O -1.766 -1.913 -1.586", "O 3.134 0.608 -0.873", "O 0.558 -3.209 -0.812", "Hf 2.535 2.385 0.130", "Hf -2.539 2.385 0.133", "Hf 2.530 -0.236 2.460", "Hf -2.544 -0.232 2.461", "Hf -0.023 -2.554 2.488", "O 0.674 -0.743 3.462", "Hf 0.045 -2.500 -2.650", "Hf -2.528 -0.244 -2.614", "Hf 0.006 2.727 2.430", "Hf 2.605 -0.260 -2.636", "Hf 2.504 -2.846 0.133", "Hf -2.508 -2.846 0.130", "Hf 0.034 2.747 -2.622"]}, "run_times": ["r²SCAN+rVV10 relaxation of the unit cell in our DFT code, with starts or steps proposed by the learned potential PET-MAD, and its Berry phases (12 atoms): 73 s on 8 vCPUs (AMD EPYC).", "r²SCAN+rVV10 relaxations and elastic bands of a clean wall in our DFT code, with starts or steps proposed by the learned potential PET-MAD (84 atoms): 2,595 s on 8 vCPUs (AMD EPYC).", "r²SCAN+rVV10 single points in our DFT code, with a search for lower electronic states, 3 runs (84 to 168 atoms): 558 to 2,315 s each on 8 vCPUs (AMD EPYC).", "r²SCAN+rVV10 relaxations and elastic bands of the clean wall in the defect's cell, in our DFT code, with starts or steps proposed by the learned potential PET-MAD (168 atoms): 2,444 s on 16 vCPUs (AMD EPYC).", "r²SCAN+rVV10 relaxations of the defect with the wall at one place, in our DFT code, with starts or steps proposed by the learned potential PET-MAD, 6 runs (168 atoms): 257 to 370 s each on 8 vCPUs (AMD EPYC).", "r²SCAN+rVV10 relaxations in our DFT code, where the defect's forms at the wall's places differed, from each other's: 5 s on 8 vCPUs (AMD EPYC).", "a search by the learned potential PET-MAD for forms of the defect with one anion moved far, and r²SCAN+rVV10 relaxations in our DFT code of any low ones, 6 runs: 104 to 782 s each on 16 vCPUs (AMD EPYC, Intel Xeon).", "r²SCAN+rVV10 elastic bands of one step of the wall, in our DFT code, with starts or steps proposed by the learned potential PET-MAD, 3 runs (168 atoms): 1,720 to 1,967 s each on 8 vCPUs (AMD EPYC).", "r²SCAN relaxation of the unit cell in our DFT code, with starts or steps proposed by the learned potential PET-MAD, and its Berry phases (12 atoms): 61 s on 8 vCPUs (AMD EPYC).", "r²SCAN single points in our DFT code, with a search for lower electronic states, 2 runs (168 atoms): 1,211 to 2,143 s each on 8 vCPUs (AMD EPYC).", "PBEsol relaxation of the unit cell in our DFT code, with starts or steps proposed by the learned potential PET-MAD, and its Berry phases (12 atoms): 63 s on 8 vCPUs (AMD EPYC).", "PBEsol single points in our DFT code, with a search for lower electronic states, 2 runs (168 atoms): 417 to 636 s each on 8 vCPUs (AMD EPYC).", "LDA relaxation of the unit cell in our DFT code, with starts or steps proposed by the learned potential PET-MAD, and its Berry phases (12 atoms): 55 s on 8 vCPUs (AMD EPYC).", "LDA single points in our DFT code, with a search for lower electronic states, 2 runs (168 atoms): 275 to 543 s each on 8 vCPUs (AMD EPYC).", "HSE06 relaxation of the unit cell in our DFT code, with starts or steps proposed by the learned potential PET-MAD (12 atoms): 63 s on 8 vCPUs (AMD EPYC).", "HSE06 single points in our DFT code, with a search for lower electronic states, 2 runs (168 atoms): 107 to 201 s each on one H200."]}